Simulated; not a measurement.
{"formula": "Ca2US4", "space_group": "Pbam", "property": "magnetic ground state among collinear orders", "method": {"name": "r²SCAN", "program": "dft", "known_error": "On compounds of Ce, Yb and the actinides in our tests, it told rightly whether a magnet has a net moment or is an antiferromagnet in 29 of 41, and gave moments to 30 of 43 that have no magnetic order. Its competing phases and elements may have used any of our builds. Put on one zero, their energies agreed within 0.13 meV per atom in nine of ten, but about one magnetic run in fifty ended in another state."}, "notes": ["The moments are spins alone, and a site's is that within a sphere whose radius is about 0.4 of its atom's shortest bond.", "A label such as S1 counts that element's sites, in the structure's order.", "The values with spin–orbit coupling rest on a further run, with no atom moved and the spins started along c. All the others leave it out. A small change in an actinide's spin doesn't show that the coupling matters little.", "A partly filled 5f shell has several states in r²SCAN, and a calculation can end in one that is up to 0.1 eV per atom above the lowest, with another gap and another ranking of the magnetic orders.", "The moments on uranium are the spins alone, without the orbital moment, which opposes the spin and is usually as large or larger. The real moments on uranium, and their order, may be quite different, or they may vanish.", "r²SCAN puts the filled 5f levels of uranium too high and the empty ones too low, so the real gap may be much wider than r²SCAN's.", "With spin–orbit coupling a gap in r²SCAN is usually too narrow, so it needn't be nearer the real one than the gap without."], "caution": "Some of these results are doubtful; see the notes after them.", "values": {"magnetic_order": "ferromagnetic", "kind_of_order_is_decided_in_this_method": false, "net_moment_μB_per_formula_unit": 2.0, "magnetisation_T": 0.14, "site_moments_μB": {"U": 1.9, "S1": -0.04, "S2": -0.04}, "with_spin_orbit": {"sizes_of_spin_moments_μB": {"U": 1.78}, "net_spin_moment_μB_per_formula_unit": 1.9}, "without_it_on_the_same_k_points": {"sizes_of_spin_moments_μB": {"U": 1.9}, "net_spin_moment_μB_per_formula_unit": 2.0}, "list_of_orders": [{"order": "parallel spins", "energy_meV_per_magnetic_atom": 0}, {"order": "spins opposed in none of the U–U pairs at 4.11 Å, half at 6.91 Å and all at 7.03 Å", "energy_meV_per_magnetic_atom": 0.0}, {"order": "spins opposed in none of the U–U pairs at 4.11 Å, half at 6.91 Å and none at 7.03 Å", "energy_meV_per_magnetic_atom": 0.3}, {"order": "spins opposed in none of the U–U pairs at 4.11 Å, all at 6.91 Å and none at 7.03 Å", "energy_meV_per_magnetic_atom": 0.6}, {"order": "spins opposed in all of the U–U pairs at 4.11 Å, none at 6.91 Å and none at 7.03 Å", "energy_meV_per_magnetic_atom": 15.0}]}, "structure": {"cell": {"a": 7.032, "b": 11.898, "c": 4.107}, "sites": [["Ca", "4g", 0.084, 0.3171, 0], ["U", "2b", 0, 0, 0.5], ["S", "4g", 0.2471, 0.0433, 0], ["S", "4h", 0.1358, 0.7907, 0.5]], "relaxed_in": "r²SCAN", "starting_structure": "a calculated one from the Alexandria database"}, "ground_state": {"method": "r²SCAN", "program": "dft", "energy_above_hull_meV_per_atom": 27}, "notes_on_the_results": {"notes": ["By their coarse meshes of k-points, the list's energies can be several meV off.", "The magnetic order is undecided, since the lowest states are too close to rank with confidence. One of them has opposed spins and no net moment, and the values are for another.", "This is the lowest state found from ten collinear starts. The list's distances and energies, per U, are from rougher runs with fewer k-points, on the structure relaxed from parallel spins. With the full k-points, and relaxed only where that promised a gain, the best other state lies within 0.1 meV per U of it. The gap depends on the order: in r²SCAN and on the same k-points, another state, with opposed spins and no net moment, has a gap that is 0.08 eV wider. The list leaves out further states, from +7.8 up.", "A run with spin–orbit coupling can settle in several states, so it was started both afresh and from the saved density of a run without the coupling. The start from the density gives the values with the coupling, since it ended 23 meV per uranium atom below the fresh start, which had no gap, or one under 0.05 eV. These starts can't rule out a still lower state. Each run that read the density was on the DFT code, and its time includes a repeat of the run that saved it."]}}